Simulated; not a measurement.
{"formula": "Ca2Rh3IrGa4", "space_group": "P-4m2", "property": "plasma frequency and Fermi velocity", "method": {"name": "r²SCAN", "program": "The DFT code and BoltzTraP2 26.3.1", "known_error": "In our tests on 28 metals, its plasma frequencies missed the measured ones by 13% in the median and were mostly too high, most of all in the magnets Fe and FeSn, at 1.7 and 2.6 times the measured."}, "notes": ["BoltzTraP2 interpolated the bands from 288 irreducible k-points. The sums over the Fermi surface are at 300 K, without spin–orbit coupling. The plasma frequency is Drude's, unscreened. All electrons are taken to have one mean free path λ, which isn't calculated. Correlations that make electrons heavier are left out."], "structure": {"cell": {"a": 4.286, "c": 9.846}, "sites": [["Ca", "2g", 0, 0.5, 0.2355], ["Rh", "1a", 0, 0, 0], ["Rh", "2g", 0, 0.5, 0.6241], ["Ir", "1b", 0.5, 0.5, 0], ["Ga", "1c", 0.5, 0.5, 0.5], ["Ga", "1d", 0, 0, 0.5], ["Ga", "2g", 0, 0.5, 0.8748]], "relaxed_in": "r²SCAN", "starting_structure": "a calculated one from the Alexandria database"}, "values": {"plasma_frequency_eV": 3.64, "rms_fermi_velocity_1e5_m_per_s": 5.24, "resistivity_times_mean_free_path_1e-16_ohm_m2": 20.2, "lowest_plasma_frequency_eV": 2.57, "highest_plasma_frequency_eV": 4.07, "resistivity_times_mean_free_path_along_best_axis_1e-16_ohm_m2": 16.4, "resistivity_times_mean_free_path_along_worst_axis_1e-16_ohm_m2": 37.0}, "ground_state": {"method": "r²SCAN", "program": "dft", "energy_above_hull_meV_per_atom": 16, "magnetic_order": "none"}, "notes_on_the_results": {"notes": ["The plasma frequency is 4.07 eV in the ab plane and 2.57 along c, with a root mean square of 3.64. On their own k-mesh, these sums have 0.33 states per eV and atom at the Fermi level.", "The resistivity times λ is 16.4 × 10⁻¹⁶ Ω m² in the ab plane and 37.0 along c, with a harmonic mean of 20.2."]}, "run_times": {"this_property": ["r²SCAN single point with band energies (10 atoms, 256 k-points, bands at 50 k-points): 20 s on 4 vCPUs (AMD EPYC).", "r²SCAN single point with band energies, 4 runs (10 atoms, 256 k-points): from 16 s (bands at 126 k-points) to 34 s (bands at 320 k-points) on 16 vCPUs (AMD EPYC), summing to 92 s.", "BoltzTraP2, band interpolation and Boltzmann transport, 3 runs (10 atoms, 8 bands): from 4 s (50 irreducible k-points) to 5 s (288 irreducible k-points) on 4 vCPUs (AMD EPYC), summing to 13 s.", "Together these used 27 vCPU-minutes."]}}